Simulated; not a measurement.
{"formula": "(NO)(BrOF4)", "space_group": "Pnma", "property": "electric field gradients and quadrupole couplings", "method": {"name": "r²SCAN+rVV10", "program": "dft", "known_error": "In our tests on 74 crystals, 83 quadrupole couplings of various elements lay typically 10% from the measured ones, and within 25% four times in five, though small ones can be far off."}, "notes": ["The gradients are for atoms at rest. Vzz is the tensor's principal value of largest size. A coupling is the size of eQVzz/h, for the isotope's tabulated quadrupole moment Q (Stone, IAEA, INDC(NDS)-0833, 2021). A site's number counts its element's sites in the structure's order.", "The remaining notes are on the crystal's structure and ground state.", "A real form can lie above another if it is made at high pressure or temperature. DFT can also misrank two forms, as r²SCAN puts rutile above anatase, and hcp Co above bcc.", "In a crystal of molecules, the gap in r²SCAN+rVV10 was typically 35 to 45% narrower than by G₀W₀ in our tests."], "structure": {"cell": {"a": 5.528, "b": 5.824, "c": 13.699}, "sites": [["N", "4c", 0.0649, 0.25, 0.1464], ["Br", "4c", 0.3382, 0.25, 0.8536], ["O", "4c", 0.0773, 0.25, 0.5831], ["O", "4c", 0.2418, 0.25, 0.1135], ["F", "8d", 0.0346, 0.5138, 0.2661], ["F", "8d", 0.1815, 0.0271, 0.9305]], "relaxed_in": "r²SCAN+rVV10", "starting_structure": "a measured one from the Crystallography Open Database"}, "values": {"sites": {"N": {"Vzz_1e21_V_per_m2": -13.7, "asymmetry": 0.01, "isotope": "14N", "quadrupole_coupling_size_MHz": 6.75, "highest_NQR_line_MHz": 5.08}, "Br": {"Vzz_1e21_V_per_m2": -48.2, "asymmetry": 0.02, "Vzz_axis": "towards a neighbouring O", "isotope": "79Br", "quadrupole_coupling_size_MHz": 360, "highest_NQR_line_MHz": 180}, "O1": {"Vzz_1e21_V_per_m2": 19.7, "asymmetry": 0.02, "isotope": "17O", "quadrupole_coupling_size_MHz": 12.2, "highest_NQR_line_MHz": 3.66}, "O2": {"Vzz_1e21_V_per_m2": -5.5, "asymmetry": 0.14, "isotope": "17O", "quadrupole_coupling_size_MHz": 3.4, "highest_NQR_line_MHz": 1.02}, "F1": {"Vzz_1e21_V_per_m2": 17.6, "asymmetry": 0.09}, "F2": {"Vzz_1e21_V_per_m2": 19.5, "asymmetry": 0.14}}}, "ground_state": {"method": "r²SCAN+rVV10", "program": "dft", "energy_above_hull_meV_per_atom": 89, "magnetic_order": "none"}, "notes_on_the_results": {"notes": ["Among the atoms of Br, Vzz lies along 2 different directions.", "By Löwdin's projections, Br's p orbital along the axis of Vzz holds 1.09 electrons, and the two across it 0.94 each on average. These counts move charge from anions to cations, so they compare only between sites with like neighbours, and to about 0.03 electron. In our tests an imbalance of under 0.2 electron followed the gradient poorly.", "The remaining notes are on the crystal's structure and ground state.", "The crystal lies 89 meV per atom above another structure of this formula, one from our own calculations in space group C2/m, made of separate BrF₄ and NO₂ groups."]}, "run_times": {"this_property": ["r²SCAN+rVV10 single point with electric field gradients (32 atoms, 100 k-points): 17 s on 16 vCPUs (Intel Xeon).", "r²SCAN+rVV10 single point (32 atoms, 100 k-points): 15 s on 16 vCPUs (AMD EPYC).", "Together these used 8.5 vCPU-minutes."]}}